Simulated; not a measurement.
{"formula": "Na2SrGeS4", "space_group": "R3c", "property": "relaxed structure and ground state", "method": {"name": "BEEF-vdW", "program": "VASP 6.6.1", "in_general": "The crystal is relaxed with density functional theory in VASP, a plane-wave PAW code, using BEEF-vdW, a nonlocal van der Waals functional that was trained on molecules, solids and surfaces, with spin. DFT starts from a learned potential's guess (PET-MAD or PET-OMat) where that lies near the starting structure, and from the starting structure too where the guess goes far. A few collinear magnetic orders are tried wherever a moment survives, and the relaxation keeps the starting symmetry unless such an order lowers it. All this is at 0 K, for perfectly ordered crystals, without zero-point energy, spin–orbit coupling or a Hubbard U. VASP gives the energies, forces and stresses, and our own optimiser moves the atoms and the cell, with the stress corrected for the finite cutoff."}, "values": {"volume_Å3_per_atom": 24.14, "density_g_per_cm3": 2.88, "formation_energy_eV_per_atom": -1.247, "band_gap_eV": 2.6, "least_direct_gap_eV": 2.6, "magnetic_order": "none"}, "structure": {"cell": {"a": 23.893, "c": 7.03}, "sites": [["Na", "18b", 0.0062, 0.4647, 0], ["Na", "18b", 0.0669, 0.3581, 0.8103], ["Sr", "18b", 0.1448, 0.0106, 0.2723], ["Ge", "18b", 0.0003, 0.1915, 0.7755], ["S", "18b", 0.002, 0.2536, 0.5298], ["S", "18b", 0.0085, 0.1066, 0.6783], ["S", "18b", 0.0744, 0.2542, 0.9895], ["S", "18b", 0.1851, 0.4262, 0.6096]], "relaxed_in": "BEEF-vdW", "starting_structure": "a measured one from the Crystallography Open Database", "before_relaxation": {"space_group": "R3c", "cell": {"a": 23.543, "c": 6.946}, "sites": [["Na", "18b", 0.0043, 0.465, 0], ["Na", "18b", 0.0636, 0.3544, 0.8247], ["Sr", "18b", 0.1475, 0.0087, 0.2852], ["Ge", "18b", 0.0008, 0.1892, 0.7867], ["S", "18b", 0.0023, 0.2504, 0.5418], ["S", "18b", 0.0067, 0.1022, 0.6912], ["S", "18b", 0.0779, 0.2486, 0.9951], ["S", "18b", 0.1849, 0.4273, 0.6203]]}}, "measured": ["Measured at an unlisted temperature: a = 23.543 Å and c = 6.946 Å (Wu et al., Chemical Science, 2019; COD 1550650). The relaxed volume is 4.2% larger. In the measured cell, the relaxed fractional coordinates put every atom within 0.19 Å of its measured place."], "notes_on_the_results": {"notes": ["Relaxed Na₂SrGeS₄: space group R3c, 48 atoms in the primitive cell, 24.14 Å³ per atom, 2.88 g/cm³", "Neighbours: Na1 has 6 S at 2.84 to 3.03 Å [NaS₆ octahedron, angles 78 to 99°]. Na2 has 6 S at 2.83 to 3.30 Å. Sr has 7 S at 3.02 to 3.26 Å. Ge has 4 S at 2.23 to 2.26 Å [GeS₄ tetrahedron, angles 103 to 114°]. S1 has 1 Ge at 2.26 Å, 5 Na at 2.91 to 3.30 Å and 1 Sr at 3.26 Å. S2 has 1 Ge at 2.24 Å and 3 Sr (1 at 3.02, 1 at 3.05 and 1 at 3.08 Å). S3 has 1 Ge at 2.23 Å, 4 Na (3 at 2.87 and 1 at 3.14 Å) and 1 Sr at 3.24 Å. S4 has 1 Ge at 2.25 Å, 3 Na (1 at 2.83, 1 at 2.84 and 1 at 3.03 Å) and 2 Sr at 3.15 and 3.16 Å. The shortest Na–Na distance is 3.37 Å, Na–Ge 3.45 Å, Na–Sr 3.71 Å and Sr–Ge 3.71 Å.", "DFT ends in this structure both from the starting structure and from a learned potential's guess.", "Formation energy: −1.247 eV per atom, from bcc Na (space group Im-3m), fcc Sr (space group Fm-3m), Ge (space group Fd-3m) and orthorhombic S₈ (space group Fddd).", "Magnetism: no moments survive from a start with parallel spins.", "Band gap (BEEF-vdW): 2.60 eV, direct, at Γ."]}, "run_times": {"this_calculation": ["The learned potential PET-MAD, first guess at the structure, which DFT may not use (48 atoms): 16 s on 4 vCPUs (Intel Xeon).", "VASP, BEEF-vdW single point, 3 runs (48 atoms): from 5.2 min (5 k-points, spin-polarised, light settings) to 9.9 min (20 k-points) on 32 vCPUs, summing to 21 min.", "The learned potential PET-OMat, finite-difference Hessian to precondition DFT's relaxation, 2 runs (48 atoms): 17 to 21 s each on 4 vCPUs (Intel Xeon).", "VASP, BEEF-vdW relaxation, 2 runs (48 atoms): 15 min (5 k-points, 4 steps) and 24 min (4 k-points, 6 steps) on 32 vCPUs (AMD EPYC).", "VASP, BEEF-vdW single point with band energies (48 atoms, 8 k-points, bands at 29 k-points): 20 min on 32 vCPUs (AMD EPYC).", "Together these used 42 vCPU-hours."]}}